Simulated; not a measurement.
{"formula": "CeCoGe3", "space_group": "I4mm", "property": "optical response and colour of a metal", "method": {"name": "r²SCAN", "program": "dft", "known_error": "In our tests on 21 metals, its reflectance near 633 nm missed the measured one by 4 percentage points in the median, but by 19 to 28 in copper, TiN and AuAl₂, and in an earlier test by 38 in VN."}, "notes": ["The spectrum is that of independent particles, without local fields or spin–orbit coupling. The free electrons' damping isn't calculated, but taken as 0.1 eV. The transitions between bands are smeared by 0.1 eV, and their lifetimes, which would smooth peaks and dips, are left out.", "A reflectance is a flat surface's at normal incidence, and the colour is that of its mirror reflection in daylight. They and ε are means over polarisations. The film is free-standing and has that mean ε, and the sunlight is AM1.5G. The sphere is far smaller than the wavelength, and a value for a range is a mean over photon energy.", "These are the figures of the magnetic order that is given, and can change much with that order. The plasma energy and colour can be far off if the moments are false. Correlation, which makes the electrons of a narrow f band heavier, is left out, so the real plasma energies are probably lower. r²SCAN misplaces the f levels of Ce, so the transitions from or to them are unreliable.", "The lowest plasmon is taken as the first energy at which ε₁ rises through zero with an ε₂ under 2, or under 5 if that zero is sharp. The strongest peak of energy loss can lie far higher. Over 8 eV ε₁ often grazes zero, so the plasmon can be many eV wide, and another zero could have counted. Its energy hasn't been tested against measurement.", "The remaining notes are on the crystal's structure and ground state.", "r²SCAN leaves the 4f electron of trivalent Ce at the Fermi level, which can make an insulator a metal. A partly filled 4f shell has several states in r²SCAN, and a calculation can end in one that is up to 0.1 eV per atom above the lowest.", "r²SCAN can give a metal moments that are too large, or that the real one lacks, and can choose the wrong order."], "structure": {"cell": {"a": 4.298, "c": 9.782}, "sites": [["Ce", "2a", 0, 0, 0], ["Co", "2a", 0, 0, 0.333], ["Ge", "2a", 0, 0, 0.5658], ["Ge", "4b", 0, 0.5, 0.2401]], "relaxed_in": "r²SCAN", "starting_structure": "a measured one from the Crystallography Open Database"}, "values": {"unscreened_plasma_energy_of_free_electrons_eV": 2.35, "least_unscreened_plasma_energy_over_polarisations_eV": 2.11, "polarisation_of_plasmon_and_onset": "along c", "lowest_plasmon_eV": 16.21, "interband_onset_eV": null, "reflectance_percent": {"450 nm": 50, "550 nm": 57, "633 nm": 54, "650 nm": 54}, "permittivity_at_633_nm": {"ε1": 7.4, "ε2": 26}, "interband_ε2": {"0.5 eV": 54, "0.75 eV": 39, "1 eV": 31, "1.25 eV": 31, "1.5 eV": 33, "2 eV": 27, "3 eV": 18, "5 eV": 11}, "colour_CIELAB": {"L*": 80, "a*": -3, "b*": 5, "C*": 6}, "sunlight_absorbed_by_an_opaque_piece_percent": 44, "daylight_through_a_10_nm_film_percent": 17, "width_of_hyperbolic_range_eV": 0.0, "absorption_of_a_small_sphere_in_water_um2_per_um3": {"400 to 700 nm": 12, "700 to 1350 nm": 3.8}, "mean_interband_ε2_from_800_to_2500_nm": 36}, "ground_state": {"method": "r²SCAN", "program": "dft", "energy_above_hull_meV_per_atom": 0, "magnetic_order": "antiferromagnetic"}, "notes_on_the_results": {"notes": ["The free electrons' plasma energy is 2.35 eV (2.2 across c and 2.6 along c). The plasmon is given for light polarised along c, where the crystal conducts best. That polarisation's ε₁ first rises through zero at 0.33 eV, but with an ε₂ of 66 that is too damped to count as a plasmon. The lowest zero that is sharp, or has little loss, is the plasmon at 16.21 eV.", "For light polarised along c, the ε₂ of the transitions between bands is already over 1 at 0.3 eV, the lowest energy that is looked at, so no onset is given. A clear window, in which it stays under 1 just above the plasmon, is looked for only where the plasmon lies under 5 eV.", "At 633 nm, depending on the polarisation, it reflects 56% across c and 52% along c, a contrast of 4 points.", "The absorption of a small sphere of it in water has no strong, clear peak between 0.5 and 5 eV, but rises to 47 μm² per μm³ by 5 eV. The sphere's plasmon needs ε₁ near −3.5 and a small ε₂.", "From 2.28 eV to 2.46 eV, ε₁ is negative for one polarisation and positive for another, and that is the widest of several such stretches. But to count as hyperbolic it has to be larger in size than ε₂ in both, and no such range is 0.05 eV wide. Within that stretch it comes nearest at 2.34 eV, where ε is 0.87 + 25i across c and −0.90 + 23i along c."]}, "run_times": {"this_property": ["r²SCAN single point with independent-particle optics (10 atoms, 512 k-points, 88 empty bands, spin-polarised): 2.3 h on 32 vCPUs (AMD EPYC)."]}}